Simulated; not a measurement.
{"formula": "Np", "space_group": "Pnma", "property": "electron–phonon coupling and superconductivity", "method": {"name": "Harmonic phonons and their coupling to the electrons by linear response in PBEsol, with spin–orbit coupling, and then the isotropic Eliashberg equations, with an assumed μ* of 0.13, the conventional value (arXiv:cond-mat/9604124), which we take at the phonons' root mean square energy", "program": "dft", "known_error": "In our tests on 11 heavy superconductors it gave 0.4 to 3.4 times the measured transition temperatures, and typically 0.8 times, but no crystal in those tests has f electrons among its bands. None of those had U or a heavier element."}, "notes": ["The mesh of phonons stands for a supercell 11 Å wide. The electrons' smearing of 0.4 eV, with which the phonons were calculated, can hide a weak charge-density wave. For the sums over the Fermi surface, the phonons and their coupling were interpolated onto a much denser mesh.", "PBEsol treats the f electrons of Np as ordinary band electrons, which is wrong where they are nearly localised. Their repulsion, which is left out, makes them heavier, and can break pairs or bind them without phonons, so the real heat capacity and transition may be quite different.", "A transition temperature of zero means that none was found down to 0.1 K.", "Our own script gets the gap at 0 K, which is Δ and not 2Δ, from the isotropic transition by Mitrović's fit, the coherence length from that gap, and the penetration depth from λ and the plasma energy, as means over directions for a crystal without defects.", "It's in PBEsol since we don't run r²SCAN's linear response with spin–orbit coupling.", "The remaining notes are on the crystal's structure and ground state.", "DFT can miss strong correlation in the 5f bands of neptunium, so the real states at the Fermi level may be quite different."], "caution": "Some of these results are doubtful; see the notes after them.", "structure": {"cell": {"a": 6.581, "b": 4.632, "c": 4.769}, "sites": [["Np", "4c", 0.0491, 0.25, 0.2234], ["Np", "4c", 0.319, 0.25, 0.8704]], "relaxed_in": "r²SCAN", "starting_structure": "a measured one from the Crystallography Open Database"}, "values": {"electron_phonon_coupling_lambda": 0.37, "three_lowest_branches_share_of_lambda_percent": 16, "most_strongly_coupled_share_of_the_zone_that_gives_half_of_lambda_percent": 47, "superconducting_temperature_K": 0.12, "superconducting_temperature_at_other_mu_star_K": {"0.10": 0.36, "0.16": 0}, "superconducting_temperature_anisotropic_K": 0.15, "superconducting_temperature_by_mcmillans_formula_K": 0.14, "superconducting_temperature_by_allen_and_dynes_formula_K": 0.14, "superconducting_gap_meV": 0.019, "london_penetration_depth_nm": 110, "coherence_length_nm": 910, "sommerfeld_coefficient_with_phonon_enhancement_mJ_per_K2_per_mol_of_formula_units": 7.4, "states_of_both_spins_at_fermi_level_per_eV_per_atom": 2.3, "plasma_energy_eV": 2.0, "root_mean_square_fermi_speed_1e6_m_per_s": 0.11, "coupling_weighted_logarithmic_mean_phonon_energy_meV": 14, "coupling_weighted_root_mean_square_phonon_energy_meV": 15, "lambda_times_mean_square_phonon_energy_meV2": 84, "phonon_energy_below_which_half_of_lambda_lies_meV": 14, "highest_phonon_energy_meV": 25}, "measured": ["The measured resistivity is 122 μΩ cm, at 295 K (quoted by Wikipedia).", "A measured resistivity includes scattering by defects, and in a magnet by spins.", "Measured: Sommerfeld coefficient 14 mJ/(K²·mol of atoms).", "Measured: Sommerfeld coefficient 12.4 mJ/(K²·mol of atoms)."], "ground_state": {"method": "r²SCAN", "program": "dft", "energy_above_hull_meV_per_atom": 0, "magnetic_order": "none"}, "notes_on_the_results": {"notes": ["The values aren't for the structure given, but for the one to which it relaxes again in PBEsol without spin–orbit coupling, where its volume is 3.0% smaller.", "The anisotropic transition temperature is from equations that let the gap vary over the Fermi surface, and follow the density of states away from the Fermi level. At a quarter of that temperature, the middle 90% of the states at the Fermi level have gaps of 0.017 to 0.029 meV, a spread of 53% of their mean. With a transition under 1 K, that spread is unsure, and isn't among the values.", "With an eighth of the points on the mesh for the Fermi surface, λ comes out within 1%, and the transition within 0.1 K. The density of states on the mesh for the Fermi surface is 5% above the converged one, so λ is probably about as much too high. The figure that is given for the states at the Fermi level is the converged one, and not the mesh's. The phonons' own mesh wasn't refined. At q = (0.5, 0, 0), q = (0.5, 0, 0.5), q = (0.5, 0.5, 0) and q = (0.5, 0.5, 0.5) in the reciprocal axes of the cell that is given, where a distortion would double the primitive cell, the phonons are merely interpolated, so an instability there could be missed.", "The remaining notes are on the crystal's structure and ground state.", "Its volume ends 5% smaller than in the measured structure from which it began, which is beyond the usual error."]}, "run_times": {"this_property": ["PBEsol single point, 2 runs (8 atoms): 5 s (72 k-points) and 38 s (640 k-points) on 4 vCPUs (Intel Xeon).", "PBEsol relaxation (8 atoms, 240 k-points, 11 steps): 4.2 min on 4 vCPUs (Intel Xeon).", "PBEsol+SOC DFPT electron–phonon coupling with its ground state, Boltzmann resistivity and Eliashberg equations (8 atoms, 216 k-points, 8-point q-mesh, 4,096-point fine k- and q-mesh): 7.0 h on 60 vCPUs (Intel Xeon).", "Together these used 417 vCPU-hours."]}}